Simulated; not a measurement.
{"material": "amorphous In₄₀Zn₃₇Zr₂₃ oxide", "family": "amorphous oxide semiconductors", "design": {"base": "Zn", "second": "Zr", "second_percent": 23, "third": "In", "third_percent": 40, "fourth": null, "fourth_percent": 0}, "nominal_atomic_percent": {"In": 16.46, "O": 58.85, "Zn": 15.23, "Zr": 9.47}, "method": "One cell of this glass, which learned potentials quenched from the melt and DFT then relaxed. One cell's values scatter about the glass's. Springs kept the hot anions from pairing. So fast a quench leaves more disorder than a real glass has, and the composition may really crystallise or unmix. VASP then calculated the cells in r²SCAN+rVV10 at one k-point, without spin. A cell counts as relaxed if no force is over 0.15 eV/Å. A learned potential proposes how the ions follow a strain or a field, and directions in which it slides are pinned. That can leave one cell's modulus a fifth too high. The moduli are Voigt's averages, an upper bound. Neighbours are counted within 1.32 times the cation's usual distance to its three nearest anions, and their means are over the cations. The mean bond length averages each kind of bond's median. The formation energy is from the elements' crystals and molecules, whose runs had their own cutoff and k-meshes, with no correction. The electrons' responses are plain r²SCAN's. ε∞ is from our DFT code, by perturbation theory on a 3×3×3 mesh, with the cells as VASP had relaxed them. The ions' part of κ is VASP's, with Born charges from a finite field at one k-point. The spectrum is VASP's, of independent electrons on a 3×3×3 mesh, with the empty bands raised by HSE06's shift. Tauc's line is fitted where α is 30,000 to 200,000 per cm, and no gap is given where it ends well below the cells' lowest transitions. The index is at 633 nm, from our DFT code's ε∞, with that spectrum's dispersion.", "check_against_measurements": {"summary": "Against measurements on dense films and bulk glasses of oxides and oxynitrides, this method's mean error, and its root-mean-square error in a change, were: density 1% low and 5% (45 cases); Young's modulus 18% low and 21% (29 cases); index 1% high and 3% (34 cases); dielectric constant κ 3% low and 37% (76 cases); Tauc gap 13% low and 23% (31 cases, and 1 with no value). Over amorphous materials of all sorts, they were 1% high and 2% for 50 bond lengths, and 1% high and 13% for 53 coordination numbers. No formation energy or thermal conductivity was compared. Those cases had ε∞ from VASP's finite field at one k-point, so the index and κ with our DFT code's ε∞ haven't been compared with measurements.", "properties": {"density": {"bar": "met", "least_change_taken_as_resolved": "12%"}, "Young's modulus": {"bar": "missed, with an error in a change of 21% (23% among films), against a bar of 11% and 64% for predicting no change", "least_change_taken_as_resolved": "26%"}, "refractive index": {"bar": "missed, with an error in a change of 4.1% among films, against a bar of 3.5% and 19% for predicting no change", "least_change_taken_as_resolved": "7%"}, "dielectric constant κ": {"bar": "missed, with an error in a change of 37% (45% among films), against a bar of 15% and 90% for predicting no change", "least_change_taken_as_resolved": "57%"}, "mean bond length": {"bar": "missed, with an error in a change of 2.7% among films, against a bar of 2% and 22% for predicting no change", "least_change_taken_as_resolved": "4%"}, "mean coordination number": {"bar": "missed, with an error in a change of 13% (15% among films), against a bar of 10% and 69% for predicting no change", "least_change_taken_as_resolved": "17%"}}}, "atoms_in_the_cell": {"In": 16, "O": 57, "Zn": 15, "Zr": 9}, "density_g_per_cm3": 5.934, "youngs_modulus_gpa": 101.605, "mean_coordination": 5.15, "mean_bond_length_angstrom": 2.096, "formation_energy_ev_per_atom": -2.197, "static_dielectric_constant": 16.636, "refractive_index": 2.104, "bulk_modulus_gpa": 97.305, "shear_modulus_gpa": 38.314, "electronic_dielectric_constant": 4.249, "hse06_gap_between_levels_at_gamma_ev": 2.991, "failures": [], "structure_from_the_learned_potential": {"cubic_cell_side_angstrom": 10.861, "positions_angstrom": {"In": [[0.123, 0.726, 3.436], [3.497, 9.728, 8.816], [6.316, 6.304, 5.145], [7.616, 3.188, 7.117], [7.997, 7.215, 10.698], [0.676, 6.725, 1.596], [8.724, 8.545, 4.353], [0.996, 8.697, 5.683], [5.84, 7.05, 8.085], [10.163, 3.176, 1.142], [2.398, 3.853, 1.749], [3.001, 0.94, 6.096], [1.761, 5.4, 7.05], [10.818, 2.78, 6.653], [3.154, 9.794, 3.387], [4.678, 4.033, 7.638]], "O": [[7.331, 8.157, 8.973], [2.217, 8.145, 4.13], [8.903, 2.033, 2.49], [9.355, 10.199, 3.224], [7.615, 8.643, 1.26], [5.456, 8.001, 6.271], [1.954, 7.474, 0.169], [6.844, 4.232, 3.649], [6.335, 5.134, 6.856], [8.428, 5.467, 9.588], [3.762, 5.349, 0.992], [0.954, 2.295, 2.164], [0.31, 4.917, 0.407], [10.021, 1.708, 5.006], [9.196, 1.811, 7.759], [4.049, 0.238, 10.316], [4.307, 10.586, 7.176], [7.504, 10.237, 6.925], [7.35, 1.953, 5.453], [1.352, 3.822, 5.445], [8.19, 7.317, 6.178], [4.893, 6.256, 3.57], [1.681, 9.202, 7.578], [10.108, 7.897, 0.059], [5.396, 5.53, 9.455], [1.533, 1.576, 7.572], [1.654, 10.089, 9.937], [1.759, 5.492, 2.973], [0.33, 4.216, 8.176], [8.799, 0.123, 0.185], [4.114, 2.668, 6.199], [7.441, 7.041, 3.594], [3.535, 5.513, 5.935], [7.149, 5.632, 1.111], [6.286, 3.006, 8.675], [0.441, 6.516, 5.706], [10.107, 7.168, 8.248], [6.787, 9.515, 4.204], [4.037, 3.373, 3.116], [3.159, 0.536, 2.069], [9.913, 9.435, 5.9], [1.823, 6.685, 8.688], [3.009, 4.433, 8.774], [4.507, 8.799, 2.109], [9.12, 4.207, 5.983], [4.472, 0.212, 4.558], [0.324, 1.869, 10.315], [8.455, 2.854, 10.746], [0.57, 10.431, 1.636], [10.086, 9.819, 8.759], [5.84, 0.922, 1.572], [5.707, 3.432, 0.733], [4.294, 7.905, 9.313], [9.751, 4.505, 3.106], [1.638, 10.778, 4.763], [9.97, 7.502, 2.709], [2.807, 2.598, 0.089]], "Zn": [[9.589, 6.036, 6.586], [0.348, 5.072, 4.281], [0.696, 0.049, 8.276], [8.78, 0.589, 6.088], [3.291, 3.809, 4.888], [10.344, 5.344, 9.486], [7.642, 1.289, 1.209], [1.637, 3.025, 9.267], [8.608, 5.961, 2.569], [6.258, 8.372, 2.662], [4.85, 10.2, 0.95], [4.704, 1.494, 3.063], [3.111, 6.483, 4.183], [4.696, 1.955, 0.105], [9.374, 1.299, 9.632]], "Zr": [[1.837, 0.722, 0.513], [0.699, 8.215, 9.4], [9.506, 9.536, 1.336], [3.363, 6.209, 10.05], [5.482, 4.853, 2.235], [8.431, 3.091, 4.116], [8.785, 8.751, 7.669], [5.83, 9.97, 5.845], [6.986, 4.183, 10.241]]}}, "structure_relaxed_by_dft": {"cubic_cell_side_angstrom": 10.839, "positions_angstrom": {"In": [[0.119, 0.733, 3.422], [3.493, 9.71, 8.793], [6.293, 6.274, 5.14], [7.591, 3.146, 7.098], [7.978, 7.2, 10.69], [0.691, 6.724, 1.61], [8.704, 8.519, 4.352], [0.983, 8.684, 5.661], [5.839, 7.035, 8.066], [10.147, 3.166, 1.12], [2.389, 3.846, 1.741], [2.991, 0.942, 6.072], [1.763, 5.405, 7.033], [10.8, 2.782, 6.645], [3.112, 9.774, 3.351], [4.667, 4.017, 7.618]], "O": [[7.315, 8.145, 8.973], [2.177, 8.121, 4.087], [8.898, 2.024, 2.481], [9.338, 10.178, 3.234], [7.586, 8.63, 1.274], [5.431, 7.98, 6.252], [1.949, 7.473, 0.17], [6.814, 4.214, 3.668], [6.338, 5.1, 6.847], [8.403, 5.454, 9.571], [3.753, 5.34, 0.99], [0.953, 2.292, 2.15], [0.316, 4.913, 0.41], [10.019, 1.717, 4.993], [9.18, 1.798, 7.728], [4.029, 0.241, 10.291], [4.298, 10.576, 7.159], [7.481, 10.216, 6.929], [7.33, 1.918, 5.432], [1.359, 3.828, 5.439], [8.166, 7.31, 6.192], [4.884, 6.27, 3.551], [1.677, 9.189, 7.551], [10.091, 7.879, 0.068], [5.398, 5.524, 9.447], [1.543, 1.587, 7.553], [1.65, 10.067, 9.91], [1.758, 5.475, 2.973], [0.337, 4.215, 8.16], [8.792, 0.115, 0.192], [4.12, 2.657, 6.173], [7.43, 7.01, 3.6], [3.549, 5.512, 5.922], [7.143, 5.611, 1.118], [6.257, 2.972, 8.657], [0.429, 6.514, 5.708], [10.088, 7.156, 8.253], [6.778, 9.499, 4.194], [4.028, 3.372, 3.104], [3.154, 0.556, 2.061], [9.881, 9.436, 5.901], [1.841, 6.696, 8.657], [3.011, 4.441, 8.755], [4.475, 8.77, 2.086], [9.1, 4.192, 5.974], [4.445, 0.192, 4.541], [0.321, 1.861, 10.295], [8.433, 2.833, 10.717], [0.588, 10.39, 1.643], [10.061, 9.823, 8.751], [5.833, 0.916, 1.567], [5.698, 3.427, 0.743], [4.307, 7.897, 9.299], [9.73, 4.489, 3.106], [1.624, 10.75, 4.754], [9.955, 7.491, 2.716], [2.806, 2.598, 0.081]], "Zn": [[9.549, 6.015, 6.592], [0.338, 5.074, 4.278], [0.701, 0.052, 8.232], [8.788, 0.551, 6.05], [3.293, 3.812, 4.868], [10.319, 5.343, 9.46], [7.626, 1.297, 1.195], [1.641, 3.033, 9.257], [8.599, 5.948, 2.561], [6.219, 8.336, 2.677], [4.853, 10.179, 0.942], [4.7, 1.493, 3.064], [3.102, 6.476, 4.168], [4.694, 1.95, 0.098], [9.361, 1.269, 9.593]], "Zr": [[1.84, 0.718, 0.503], [0.705, 8.207, 9.384], [9.483, 9.51, 1.347], [3.367, 6.209, 10.034], [5.47, 4.845, 2.239], [8.414, 3.075, 4.109], [8.758, 8.747, 7.67], [5.814, 9.957, 5.834], [6.963, 4.167, 10.209]]}}, "run_times": ["r²SCAN response to a field in our DFT code, 4 runs (97 to 100 atoms): 26 to 34 s each on one H100."]}